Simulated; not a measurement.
{"formula": "InSbSe3", "space_group": "Pnma", "property": "band gap under pressure", "method": {"name": "r²SCAN+rVV10, from cells of slightly less and more volume with the shape and atoms relaxed, at 0 K", "program": "dft", "known_error": "In our tests of r²SCAN on nine mostly stiff crystals without moments, the gap's dE/d ln V was on average 1.0 eV from the measured one and its dE/dP 7 meV per GPa, though a soft crystal's error per GPa can be many times that."}, "notes": ["Its molecules, chains or layers are only weakly bound to one another, so the modulus, and any slope per GPa, is rough.", "The slopes leave out spin–orbit coupling, which can change them.", "The remaining notes are on the crystal's structure and ground state.", "The gap in r²SCAN+rVV10 is typically 20 to 30% too narrow, by our tests."], "caution": "Some of these results are doubtful; see the notes after them.", "values": {"gap_slope_with_pressure_meV_per_GPa": null, "gap_slope_with_log_volume_eV": null, "least_direct_gap_slope_with_log_volume_eV": 1.93, "hydrostatic_bulk_modulus_GPa": 28.2}, "structure": {"cell": {"a": 9.744, "b": 4, "c": 13.904}, "sites": [["In", "4c", 0.1481, 0.25, 0.0454], ["Sb", "4c", 0.0288, 0.25, 0.6429], ["Se", "4c", 0.0048, 0.25, 0.8811], ["Se", "4c", 0.161, 0.25, 0.4771], ["Se", "4c", 0.3065, 0.25, 0.2069]], "relaxed_in": "r²SCAN+rVV10", "starting_structure": "a calculated one from the Materials Project"}, "ground_state": {"method": "r²SCAN+rVV10", "program": "dft", "energy_above_hull_meV_per_atom": 0, "band_gap_eV": 1.27, "band_gap_with_spin_orbit_eV": 1.2, "magnetic_order": "none"}, "notes_on_the_results": {"notes": ["With 2% less and more volume (steps of 0.02 in ln V), and the shape and atoms relaxed, the pressure changes by +0.62 and −0.51 GPa, which is a bulk modulus of 28.2 GPa. Each 1% of volume changes a by 0.19%, b by 0.16% and c by 0.65%.", "The r²SCAN+rVV10 gap changes by −51 meV when squeezed and by +31 meV when stretched. Those make no single slope. The squeezed side alone gives a dE/d ln V of 2.54 eV and the stretched side 1.53, and neither counts as a result.", "The least direct gap changes by −43 meV when squeezed and by +34 meV when stretched, so its dE/d ln V is 1.93 eV and its dE/dP is −68.5 meV per GPa."]}, "run_times": {"this_property": ["r²SCAN+rVV10 relaxation in a fixed cell, 8 runs (20 atoms, 72 k-points): from 29 s (3 steps) to 52 s (6 steps) on 16 vCPUs (AMD EPYC), summing to 5.2 min.", "r²SCAN+rVV10 single point with band energies, 3 runs (20 atoms, 20 k-points): from 14 s (bands at 32 k-points) to 24 s (bands at 76 k-points) on 16 vCPUs (AMD EPYC), summing to 55 s.", "Together these used 97 vCPU-minutes."]}}